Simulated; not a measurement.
{"formula": "Cs2TiI4F2", "space_group": "C2/m", "property": "refractive index and optical absorption", "method": {"name": "r²SCAN+rVV10 by independent particles, moved to HSE06's gap, without excitons, local fields, phonons or spin–orbit coupling", "program": "dft", "known_error": "In our tests on 54 crystals with direct gaps over 1.2 eV, it missed the refractive index measured below the gap by 3% on average, while Abbe numbers were about a quarter too high, and absorption near the edge was often only half the measured."}, "notes": ["If p, d or f levels of I form a band edge, spin–orbit coupling mixes them, which can brighten a weak or forbidden transition, though not one that parity forbids, and can shrink the spread between polarisations.", "The onsets share the error of HSE06's gap. We have no test on such crystals, and in our tests on other compounds of early transition metals HSE06 was usually wider than the measured gap, mostly an edge of absorption, by 0.4 to 1.0 eV.", "Coordinates of k are in the reciprocal axes of the conventional cell."], "caution": "The crystal's structure or ground state is in some doubt; see the notes after the results.", "structure": {"cell": {"a": 12.815, "b": 8.092, "c": 6.416, "beta": 105.74}, "sites": [["Cs", "4i", 0.3203, 0, 0.6463], ["Ti", "2a", 0, 0, 0], ["I", "8j", 0.0947, 0.2454, 0.8098], ["F", "4i", 0.1194, 0, 0.2349]], "relaxed_in": "r²SCAN+rVV10", "starting_structure": "a calculated one from the Alexandria database"}, "values": {"refractive_index_at_long_wavelengths": 2.05, "electronic_permittivity": 4.2, "refractive_index_at_589_nm": 2.49, "refractive_index_at_589_nm_by_polarisation": {"at 53° from a": 1.89, "at 37° from c": 2.46, "along b": 3.0}, "birefringence_at_long_wavelengths": 0.372, "birefringence_at_589_nm": 1.113, "abbe_number": null, "onset_of_direct_absorption_at_1_per_μm_eV": 2.08, "onset_above_band_gap_eV": 0.32, "onset_of_direct_absorption_at_10_per_μm_eV": 2.26, "direct_absorption_at_589_nm_per_μm": 1.5, "efficiency_of_an_ideal_solar_cell_0.5_μm_thick_by_direct_absorption_percent": 18.4}, "ground_state": {"method": "r²SCAN+rVV10", "program": "dft", "energy_above_hull_meV_per_atom": 69, "magnetic_order": "none"}, "notes_on_the_results": {"notes": ["Every transition is moved up by 0.80 eV, which makes the least direct gap 1.83 eV, as in HSE06. The band gap in HSE06 is 1.76 eV, and without phonons nothing is absorbed between the two.", "The transition across r²SCAN+rVV10's least direct gap, at the zone-boundary point k = (0, 0, 0.5), is forbidden or nearly so: its Kane energy 2|p|²/m is under 0.01 eV. No transition at that point up to 3.0 eV higher has a mean Kane energy of 1 eV.", "Some polarisation reaches 1 per μm at 2.03 eV, and at 2.32 eV all of them do, a spread of 0.29 eV. The first polarisation lies along b and the last at 50° from a, 90° apart.", "Up to 9 eV, the mean ε₂, smoothed by 0.1 eV, has 8 peaks, of which the lowest in energy and the most prominent are 2.7 at 2.3 eV, 2.8 at 3.9 eV, 2.9 at 5.2 eV and 4.7 at 7.2 eV.", "Light of 589 nm lies above the direct gap, so the index there is the real part of a complex one, which we haven't tested and which can change fast with the wavelength. The mean index doesn't rise from 656 nm to 486, where it is 2.29 and 2.18, so it has no Abbe number.", "Sunlight (AM1.5G) offers 20.7 mA/cm² above the band gap of 1.76 eV, of which a film 500 nm thick on a mirror, with no reflection at its front, absorbs 13.8 by direct transitions. With only the radiative loss of a perfect absorber with that gap, a film's efficiency would be 18.4%.", "The remaining notes are on the crystal's structure and ground state.", "At its size, the gap in r²SCAN+rVV10 is typically 20 to 40% too narrow, by our tests, and can be under half the real one."]}, "run_times": {"this_property": ["HSE06 single point with band energies (9 atoms, 60 k-points, bands at 4 k-points): 14 s on 16 vCPUs (AMD EPYC).", "r²SCAN+rVV10 single point with independent-particle optics (9 atoms, 105 k-points, 116 bands, k·p interpolation between the k-points): 45 s on 4 vCPUs (AMD EPYC).", "r²SCAN+rVV10 single point with independent-particle optics (9 atoms, 105 k-points, 1 k-point for the optics, 21 empty bands): 24 s on 4 vCPUs (AMD EPYC).", "Together these used 8.3 vCPU-minutes."]}}